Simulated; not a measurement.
{"formula": "NaLuCl4", "space_group": "Pbcn", "property": "large polarons", "method": {"name": "r²SCAN+rVV10, by Fröhlich's model and Feynman's solution of it, from the band masses, the Born charges and the vibrations at Γ, with the response to a field in r²SCAN", "program": "dft", "known_error": "In our tests on six simple semiconductors and halides, the electrons' coupling lay within 20% of the value that follows from measurements in five (listed by Devreese, arXiv:cond-mat/0004497) and was half of it in CuCl (whose measured phonon we took from memory), and holes, edges of d or f bands and compounds of Pb, Bi or Po weren't tested."}, "notes": ["Masses are in electron masses, at the polar phonons' energy from each band edge, and α is the Fröhlich coupling. The model leaves out short-range forces, which can trap a carrier whatever its α.", "Here k is in the reciprocal vectors of the cell that is given.", "The remaining notes are on the crystal's structure and ground state.", "The gap of a halide in r²SCAN+rVV10 is typically 25 to 35% too narrow, by our tests."], "values": {"electron_frohlich_coupling": 7.84, "electron_polaron_binding_meV": null, "electron_polaron_mass_m_e": null, "hole_frohlich_coupling": null, "hole_polaron_binding_meV": null, "hole_polaron_mass_m_e": null, "mean_longitudinal_polar_phonon_meV": 26}, "structure": {"cell": {"a": 6.1, "b": 15.686, "c": 6.531}, "sites": [["Na", "4c", 0, 0.181, 0.25], ["Lu", "4c", 0, 0.4271, 0.25], ["Cl", "8d", 0.2371, 0.4495, 0.5766], ["Cl", "8d", 0.2437, 0.3162, 0.0969]], "relaxed_in": "r²SCAN+rVV10", "starting_structure": "a calculated one from the Materials Project"}, "ground_state": {"method": "r²SCAN+rVV10", "program": "dft", "energy_above_hull_meV_per_atom": 0, "magnetic_order": "none"}, "notes_on_the_results": {"notes": ["ε∞ is 2.77 and ε₀ is 6.03, and 1/ε∞ − 1/ε₀, as a mean over directions, is 0.195. The longitudinal polar modes that screen most lie between 12 and 38 meV. One mean stands for them only roughly.", "Electrons, at a point near k = (0.03, 0.08, 0.46): the conductivity mass is 2.0, and α uses ⟨√m⟩² = 3.0, over 2 bands. Summed over the polar modes, α is 7.84, and with a mean phonon of 26 meV the length √(ħ/2mω) is 7.0 Å. The polaron is bound by 247 meV, and its mass is 71. With the band's anisotropy, the coupling adds to the polaron's mass, to first order, as α = 9.20 would in a round band. The bands' mixing, which is left out, would make the polaron heavier. By direction and band, the masses run from about 0.57 to 10 or more, so one mass stands for them only roughly. The polaron's binding and mass count as no value, since so strongly coupled a carrier may well trap itself and hop, which a large polaron's model doesn't describe.", "Holes, at Γ: by our interpolation, one of their bands is flat, or curves the other way, in some direction, so no mass is given, and the model isn't applied.", "Each band within 0.12 eV of an edge is calculated out to 0.4 Å⁻¹ from it, and interpolated smoothly between the calculated directions. The conductivity mass is from the carriers' mean squared speed in those bands, by Boltzmann's weights. Their kT is set to two fifths of the phonons' energy, so that a parabolic band's current would be carried at that energy.", "For the coupling and the range of masses, a band is taken as a parabola in each direction, which understates α and the polaron's mass where it flattens further out. Where it doesn't reach the phonons' energy, the parabola is fitted where it comes nearest to that, and is rough. In the coupling, a split-off band counts by its Boltzmann factor at 300 K, or is left out if it's over 0.04 eV away and flat in some direction. A polaron's mass is the conductivity mass times the factor that Feynman's whole solution gives for the ellipsoid that best fits its band."]}, "run_times": {"this_property": ["r²SCAN+rVV10 finite-difference Γ-point phonons with their ground state (24 atoms, 18 k-points): 1.9 min on 16 vCPUs (AMD EPYC).", "r²SCAN DFPT permittivity and Born charges with their ground state (24 atoms, 18 k-points, further k-points of its own for the field's response): 22 s on 16 vCPUs (AMD EPYC).", "r²SCAN+rVV10 single point with band energies, 4 runs (24 atoms, 18 k-points): from 8 s (bands at 7 k-points) to 67 s (bands at 393 k-points) on 16 vCPUs (AMD EPYC), summing to 1.8 min.", "r²SCAN+rVV10 single point with band energies, 2 runs (24 atoms, 18 k-points): 12 s (bands at 5 k-points) and 16 s (bands at 1 k-point) on 4 vCPUs (AMD EPYC).", "Together these used 66 vCPU-minutes."]}}